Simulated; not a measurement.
{"step": "CH3C(O)2CHC(CH2)O* → CH3C(O)2CHC(CH)O* + H*", "face": "Ru(10-15)", "about": "Part of a network of reactions for the thermal atomic layer deposition of Ru on itself. The slab was cut from the crystal at rev-vdW-DF2's lattice (a = 2.711, c = 4.276 Å), and is 7.2 Å thick, with its lowest 50% of atoms held. It has narrow (0001) terraces, between steps of both close-packed sorts. In rev-vdW-DF2's tests of this slab with Cl, CO and an adatom, a finer k-mesh than the energies' moved an energy of adsorption by up to 0.01 eV (0.6%), a wider cell (where the site was the same) by 0.01 eV (0.6%), and more held layers by 0.13 eV (7.0%), where the percentages are of those energies' mean size.", "method": "Plane-wave PAW DFT in our DFT code. rev-vdW-DF2 made the structures and vibrations, from starts that learned potentials proposed, and r²SCAN+rVV10, optB88-vdW and RPBE are single points on those structures. optB88-vdW is close kin to rev-vdW-DF2, so their agreement shows little, and RPBE has no dispersion, so it binds large fragments too weakly. A star marks what is adsorbed. Each fragment is alone in its cell on a clean face, where a film that grows is crowded and rough. Energies are electronic, with no zero-point energy unless they say so. The slab is Ru80, with its lowest 40 atoms held, in a cell of 1.35 nm² by 25 Å, with a dipole correction. Its k-mesh is 2×2 shifted for structures and 3×3 for energies, which are extrapolated from a Gaussian smearing of 0.2 eV. Each energy had a search for lower electronic states. rev-vdW-DF2's also tested for a magnet, and the other methods have spin only where it found one. Wavenumbers are with the slab held still, so by the reduced mass the stretch of a bond to one of its atoms is too low, by up to about half where that atom is much the lighter. Reactants and products are each at their lowest found, and apart, from runs that aren't among those timed here. Atoms count as bonded within 1.22 times the sum of their covalent radii plus 0.1 Å, and hollows of different stacking aren't told apart.", "search": "The learned potential PET-MAD began 18 scans and 40 guesses with the bonds half made, and refined the lowest, which it also tried at 24 other places. Another learned potential climbed from 32 copies of the lowest tops. DFT tried 3 of the lowest paths, and a lower one may exist. Moves between sites and conformers are taken to be faster than the step. One calculator jumped between all these structures, which is the likely cause of any warning on its trajectory's energy.", "known_errors": ["Against 15 barriers of small molecules on Ru, Rh, Ir and NiAl, derived from measurements (three are those of functionals that match molecular beams, one of them RPBE), the mean absolute error was 0.41 eV (46% of the mean size) in rev-vdW-DF2, 0.50 (55%) in r²SCAN+rVV10, 0.35 (39%) in optB88-vdW and 0.16 (18%) in RPBE. On average rev-vdW-DF2 put the 7 from the gas 0.56 eV (77%) too low, the 5 splittings on the surface 0.29 eV (31%) too low and the 3 recombinations 0.28 eV (22%) too high. In rev-vdW-DF2, 29 differences between them of over 0.2 eV (0.87 on average) were 58% off, and 86% had the right sign. So rev-vdW-DF2 missed our pass mark (0.2 eV and 25%, with differences under 50% off and 85% right in sign). RPBE met it. Trends between faces are barely tested. No measured case had a halogen, a precursor or a large ligand, or was on Mo or a silicide.", "A random 162 steps were searched again on PET-MAD alone, about three times as hard and from another seed. In rev-vdW-DF2 its top was over 0.1 eV lower (about 14% of a typical barrier) in 24, and that much higher in 11. Only 10 of the lower ones were converged saddles that lead to the products, and those were at most 0.5 eV lower.", "As a test of the program alone, VASP made r²SCAN+rVV10 single points on the same structures for 1099 steps of smaller fragments without spin. Its barriers differed from our DFT code's by a mean 0.004 eV (0.6% of their mean size), and by at most 0.03."], "outcome": "The top is a saddle that was converged on DFT's forces, with a negative curvature along its mode. DFT relaxations from its two sides gave the structures before and after it. Those could stop at 0.05 eV/Å, so either may be a shelf and no true minimum.", "top_above_the_reactants_eV": {"rev-vdW-DF2": 1.08, "r²SCAN+rVV10": 1.11, "optB88-vdW": 1.21, "RPBE": 1.14, "range": "0.13 eV, 11% of their mean size (0.13 eV without RPBE)"}, "reaction_energy_eV": {"rev-vdW-DF2": 0.42, "r²SCAN+rVV10": 0.45, "optB88-vdW": 0.48, "RPBE": 0.32, "range": "0.16 eV, 38% of their mean size (0.06 eV without RPBE)", "signs": "agree"}, "rates": {"about": "By transition-state theory, at kT/h over the highest in free energy of the top and the two sides, with no tunnelling, diffusion or count of equivalent paths. Where two fragments meet, a constant is per site, and is to be multiplied by both coverages. The adsorbate's atoms vibrate harmonically on a rigid slab, with imaginary modes and those under 50 cm⁻¹ raised to that, which understates the entropy of what is loosely bound.", "°C": [200, 300, 400], "forward": {"rev-vdW-DF2_zero_point_change_to_the_top_eV": -0.18, "rev-vdW-DF2_prefactor_over_the_top_at_300_°C_per_s": "1.0e+13", "log10_rate_constant_per_s": {"rev-vdW-DF2": [3.3, 5.1, 6.4], "r²SCAN+rVV10": [3.0, 4.8, 6.1], "optB88-vdW": [1.9, 3.9, 5.3], "RPBE": [2.7, 4.6, 5.9], "range": [1.4, 1.2, 1.1], "range_without_RPBE": [1.4, 1.2, 1.1]}}, "backward": {"rev-vdW-DF2_zero_point_change_to_the_top_eV": -0.02, "rev-vdW-DF2_prefactor_over_the_top_at_300_°C_per_s": "6.3e+12", "log10_rate_constant_per_s": {"rev-vdW-DF2": [5.9, 7.1, 8.0], "r²SCAN+rVV10": [5.9, 7.2, 8.0], "optB88-vdW": [5.1, 6.5, 7.5], "RPBE": [4.2, 5.7, 6.8], "range": [1.7, 1.5, 1.2], "range_without_RPBE": [0.8, 0.7, 0.5]}}}, "in_rev-vdW-DF2": {"apart": {"CH3C(O)2CHC(CH2)O*": "C to 1 Ru (×2); O to 1 Ru; O to 2 Ru (×2)", "CH3C(O)2CHC(CH)O*": "C to 2 Ru; O to 2 Ru; C to 1 Ru; O to 1 Ru (×2)", "H*": "H to 2 Ru"}, "along_the_path": {"before": {"eV_against_the_top_on_the_structures_mesh": -1.11, "parting_C1–H2_Å": 1.09, "bonded": "C to 1 Ru (×2); O to 1 Ru; O to 2 Ru (×2)"}, "top": {"eV_against_the_top_on_the_structures_mesh": 0.0, "parting_C1–H2_Å": 1.67, "bonded": "C to 2 Ru (×2); H to 1 Ru; O to 2 Ru (×3); C to 1 Ru"}, "after": {"eV_against_the_top_on_the_structures_mesh": -0.56, "parting_C1–H2_Å": 2.83, "bonded": "C to 2 Ru (×2); H to 3 Ru; O to 2 Ru (×3); C to 1 Ru"}}, "at_the_top": {"bonds_to_the_slab_Å": {"C1–Ru(s)": [2.08, 2.13], "H2–Ru(s)": [1.66], "C4–Ru(s)": [2.33, 2.37], "O5–Ru(s)": [2.21, 2.23], "C6–Ru(s)": [2.17], "O13–Ru(s)": [2.04, 2.17], "O14–Ru(s)": [2.09, 2.14]}, "own_bonds_Å": {"C1–C4": 1.49, "C4–O5": 1.38, "C4–C6": 1.43, "C6–C8": 1.52, "C8–C9": 1.52, "C8–O13": 1.44, "C8–O14": 1.41}, "bader_charge_e": -1.82, "bader_charges_e": {"C1": -0.29, "C4": 0.44, "O5": -0.98, "C6": -0.12, "C8": 0.94, "C9": 0.03, "O13": -0.98, "O14": -1.0}, "work_function_eV": {"clean": 4.87, "with_it": 4.56}, "d_band_centre_of_the_bonded_atoms_when_clean_eV": -1.44, "largest_move_of_a_slab_atom_Å": 0.13, "wavenumbers_cm-1": "859i 129 170 173 226 232 245 293 300 328 413 429 459 478 499 523 548 599 623 649 753 782 799 865 875 938 1013 1052 1078 1096 1153 1265 1345 1380 1423 1425 1826 2941 2973 2985 3016 3038", "structure_Å": "C1 0.00 0.00 1.24; H2 1.26 1.01 0.80; H3 -0.25 0.57 2.15; C4 0.29 -1.45 1.42; O5 -0.87 -2.14 1.69; C6 1.49 -2.21 1.27; H7 1.37 -3.23 1.65; C8 2.96 -1.82 1.33; C9 3.49 -1.72 2.76; H10 3.30 -2.66 3.30; H11 4.58 -1.54 2.73; H12 3.00 -0.89 3.28; O13 3.60 -2.93 0.67; O14 3.24 -0.60 0.66; Ru(s) 0.49 0.73 -0.65; Ru(s) -1.53 -0.85 0.02; Ru(s) 0.76 -2.08 -0.78; Ru(s) -1.23 -3.61 0.04; Ru(s) 3.10 -3.17 -1.43; Ru(s) 5.45 -2.90 -0.17; Ru(s) 2.80 -0.44 -1.43; Ru(s) 5.12 -0.19 -0.16"}}, "run_times": ["a search for a fragment's poses with the learned potential PET-MAD (94 atoms): 884 s on 16 vCPUs (AMD EPYC).", "a search for a step's saddles with the learned potential PET-MAD (94 atoms): 544 s on 16 vCPUs (AMD EPYC).", "rev-vdW-DF2 search for a saddle and its ends in our DFT code, with the learned potential PET-MAD choosing the steps (94 atoms): 1,375 s on 16 vCPUs (Intel Xeon).", "rev-vdW-DF2 relaxation of a slab in our DFT code (80 atoms): 45 s on 16 vCPUs (AMD EPYC).", "rev-vdW-DF2 single point on a slab in our DFT code, with a search for lower electronic states, 3 runs (80 to 94 atoms): 31 to 612 s each on 16 vCPUs (AMD EPYC).", "r²SCAN+rVV10 single point on a slab in our DFT code, with a search for lower electronic states, 2 runs (80 to 94 atoms): 170 to 556 s each on 16 vCPUs (AMD EPYC, Intel Xeon).", "optB88-vdW single point on a slab in our DFT code, with a search for lower electronic states, 2 runs (80 to 94 atoms): 45 to 145 s each on 16 vCPUs (AMD EPYC, Intel Xeon).", "RPBE single point on a slab in our DFT code, with a search for lower electronic states, 2 runs (80 to 94 atoms): 39 to 90 s each on 16 vCPUs (AMD EPYC, Intel Xeon).", "searches for saddles and their ends with a learned potential, and not DFT (94 atoms): 21 s on one shared H100.", "rev-vdW-DF2 force constants of an adsorbate by finite differences in our DFT code, 3 runs (94 atoms): 991 to 1,605 s each on 16 vCPUs (AMD EPYC, Intel Xeon)."]}